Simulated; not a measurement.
{"material": "amorphous Si₄₅Al₃₂P₂₃ oxide", "nominal_atomic_percent": {"Al": 10.83, "O": 66.16, "P": 7.78, "Si": 15.23}, "how_its_cells_were_made": "The learned potential PET-MAD-S 1.6 cooled 6 melts of about 98 atoms (starting temperature 4000 to 4500 K) at 89 to 99 K/ps, with its pressure corrected to DFT's, to 45% of their starting temperature, and then to 300 K in a few ps. VASP, in r²SCAN+rVV10 without spin, then relaxed each glass's atoms and volume at 0 K. Springs kept the hot anions from pairing. So fast a quench leaves more disorder than a real glass has, and the composition may really crystallise or unmix.", "cell": "Number 2 of 6. One cell's values scatter about the glass's.", "atoms_in_the_cell": {"Al": 11, "O": 64, "P": 7, "Si": 15}, "structure": {"method": "A learned potential's quench, last relaxed in r²SCAN+rVV10 by our DFT code.", "cubic_cell_side_angstrom": 11.135, "positions_angstrom": {"Al": [[4.35, 2.03, 4.79], [4.15, 10.99, 1.93], [10.01, 0.78, 6.19], [9.97, 10.73, 0.42], [1.32, 5.52, 8.75], [9.84, 3.88, 9.54], [2.29, 3.82, 6.25], [6.99, 8.23, 5.45], [2.85, 2.69, 1.19], [2.71, 10.68, 8.57], [8.18, 1.43, 2.19]], "O": [[4.01, 8.01, 10.76], [6.03, 3.39, 11.08], [2.17, 4.39, 7.82], [6.71, 2.89, 6.95], [4.54, 3.41, 3.75], [8.65, 5.49, 2.11], [10.46, 3.64, 1.51], [5.25, 10.49, 3.18], [2.2, 6.2, 10.08], [9.3, 10.4, 6.47], [0.12, 2.87, 9.51], [0.67, 2.21, 3.2], [3.81, 1.49, 1.88], [7.47, 1.33, 0.61], [6.21, 7.71, 6.92], [2.62, 10.22, 2.44], [2.66, 4.1, 2.26], [2.82, 1.12, 4.75], [3.61, 8.27, 3.55], [5.42, 5.18, 6.99], [1.63, 9.32, 8.29], [9.87, 1.76, 4.81], [1.18, 8.32, 3.21], [6.1, 7.44, 4.15], [8.19, 3.03, 2.77], [5.8, 1.11, 4.83], [8.67, 3.57, 10.76], [8.89, 1.6, 7.31], [2.61, 4.68, 4.73], [6.26, 8.88, 10.13], [4.01, 6.91, 5.71], [8.71, 3.89, 8.15], [0.73, 0.35, 6.12], [9.9, 1.05, 1.62], [6.69, 9.95, 5.15], [2.07, 0.9, 9.41], [4.06, 2.96, 6.31], [4.87, 3.31, 8.78], [10.6, 5.53, 9.29], [1.25, 6.89, 7.63], [4.2, 10.01, 9.25], [10.23, 4.24, 3.98], [7.59, 0.23, 3.29], [10.81, 0.37, 10.29], [10.4, 9.65, 4.26], [8.7, 7.99, 5.51], [4.78, 5.51, 10.32], [4.07, 7.05, 8.34], [9.77, 7.66, 2.76], [1.18, 1.96, 0.64], [7.34, 2.01, 9.19], [7.71, 7.69, 0.97], [10.13, 6.87, 0.31], [8.64, 9.82, 10.9], [3.35, 3.34, 10.84], [2.21, 9.83, 4.92], [10.85, 9.75, 1.55], [4.2, 5.82, 3.22], [0.81, 3.07, 5.76], [4.77, 10.18, 0.52], [3.09, 11.09, 6.89], [10.8, 8.14, 9.09], [11.09, 8.58, 6.57], [8.41, 7.43, 9.61]], "P": [[4.8, 9.3, 10.44], [7.94, 2.59, 7.88], [2.16, 0.11, 5.7], [3.47, 4.48, 3.49], [2.41, 9.18, 3.5], [6.35, 10.99, 4.12], [0.66, 8.25, 7.88]], "Si": [[10.77, 8.91, 2.88], [4.57, 7.09, 4.2], [0.77, 1.52, 10.1], [10.98, 2.87, 4.5], [11.09, 2.19, 1.75], [9.03, 6.93, 1.54], [7.4, 2.59, 10.77], [7.77, 8.52, 10.69], [4.73, 3.89, 10.28], [9.33, 4.14, 2.62], [9.95, 6.97, 9.85], [5.24, 3.62, 7.27], [4.96, 6.74, 7.03], [9.78, 9.12, 5.69], [3.72, 6.63, 9.86]]}}, "density": {"method": "The volume that VASP's r²SCAN+rVV10 gave after the learned potential's quench.", "known_error": "It was 4% from the measured density (root mean square) in 45 oxide glasses and dense films.", "g_per_cm3": 2.36}, "thermal_conductivity": {"method": "Calculated by the harmonic theory of Allen and Feldman, in r²SCAN+rVV10 without spin, by our plane-wave PAW DFT code. That relaxed the cell's atoms again at its volume, to 0.003 eV/Å, and found its force constants by perturbation theory, at 500 eV and Γ. They were interpolated to 4×4×4 wavevectors, with the long-ranged forces of the Born charges. A mode's diffusivity sums its couplings to the others by the heat flux, and we gave that sum's delta function a Gaussian's standard deviation of 1.6 meV, which is four spacings of the lower half of the modes. The modes have Bose–Einstein statistics, and the structure is frozen at every temperature. Anharmonicity, the long free paths of sound waves, any electrons' heat and a film's interfaces are left out.", "known_error": "It usually reads low, and it failed its check on films. For about 55 bulk oxide glasses at room temperature, it gave a median 0.8 of the measured value, and 0.65 to 1.1 for eight in ten. About a quarter of those were measured as diffusivities, which we multiplied by our own heat capacities. For 19 oxide and nitride films the median was 0.8 too, but that range was 0.5 to 1.6, and it predicted the changes between one laboratory's films no better than assuming none. In–Zn and In–Ga–Zn oxides read 0.45 to 0.75, and no oxide of Hf or Zr could be checked. Other temperatures are nearly unchecked, and the cold values can be much lower still, as Si₃N₄'s was at 100 K.", "at_300_k_w_per_m_k": 0.835, "along_x_y_and_z_at_300_k_w_per_m_k": [0.82, 0.879, 0.806], "by_temperature_w_per_m_k": {"100 K": 0.434, "150 K": 0.588, "200 K": 0.696, "250 K": 0.775, "300 K": 0.835, "400 K": 0.919, "500 K": 0.973, "600 K": 1.01}}, "dielectric_response": {"method": "Perturbation theory in r²SCAN+rVV10 by our DFT code, on a shifted 2×2×2 mesh, with the ions' part from the harmonic modes at Γ. One soft mode can dominate that part in a cell.", "known_error": "These weren't themselves checked against measurements. In 356 oxide cells both constants were a median 2% above those of a method in VASP, whose static constant erred by about 25% against measured oxides. That one was 1.6 to 1.8 times too high for five of nine films with much La or Zr, and only 0.4 to 0.6 of the four highest measured constants, those of Nb₂O₅, SrTa₂O₆, LaLuO₃ and a bismuth borate.", "electronic_dielectric_constant": 2.23, "static_dielectric_constant": 4.28, "mean_born_charges_e": {"Al": 2.73, "O": -1.59, "P": 3.56, "Si": 3.11}}, "run_times": ["r²SCAN+rVV10 relaxation, perturbation theory with a field and Allen–Feldman sums in our DFT code (97 atoms): 442 s on 16 vCPUs (AMD EPYC)."]}